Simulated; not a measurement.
{"material": "amorphous As₄₃Sb₁₈Se₃₉", "nominal_atomic_percent": {"As": 43.0, "Sb": 18.0, "Se": 39.0}, "how_its_cells_were_made": "A learned potential (a NEP) cooled 6 melts of about 100 atoms (starting temperature 1200 K) at 0.7 K/ps, under 0.3 GPa, and another, PET-MAD, annealed them. VASP, in r²SCAN+rVV10 without spin, then relaxed each glass's atoms and volume at 0 K. The melts were cooled under a load, which was chosen to bring six trial glasses near their measured densities. So fast a quench leaves more disorder than a real glass has, and the composition may really crystallise or unmix.", "cell": "Number 5 of 6. One cell's values scatter about the glass's.", "atoms_in_the_cell": {"As": 42, "Sb": 18, "Se": 38}, "structure": {"method": "A learned potential's quench, last relaxed in r²SCAN+rVV10 by our DFT code.", "cubic_cell_side_angstrom": 14.053, "positions_angstrom": {"As": [[8.47, 0.32, 3.83], [4.02, 8.28, 9.13], [3.87, 4.48, 13.02], [3.58, 4.71, 8.59], [0.93, 2.08, 4.56], [1.27, 11.81, 0.79], [1.95, 0.07, 1.39], [0.67, 9.9, 12.19], [0.13, 5.73, 5.92], [6.49, 9.8, 13.9], [13.22, 3.26, 3.33], [1.51, 7.21, 0.05], [11.03, 1.12, 11.38], [10.99, 5.79, 5.39], [5.64, 11.51, 11.29], [9.91, 10.98, 3.57], [8.7, 2.17, 11.47], [0.88, 9.06, 5.85], [13.7, 2.09, 13.48], [0.45, 4.17, 0.49], [2.29, 6.98, 6.01], [6.68, 1.65, 5.02], [5.92, 3.12, 12.59], [6.95, 13.41, 12.25], [9.73, 11.93, 13.85], [7.27, 12.11, 0.3], [2.07, 1.35, 13.29], [7.43, 9.54, 2.12], [0.52, 5.54, 12.48], [0.98, 3.48, 6.59], [5.1, 0.81, 13.19], [7.89, 12.08, 4.6], [11.93, 6.25, 3.21], [13.53, 0.51, 1.33], [0.3, 11.38, 3.05], [2.74, 3.22, 0.76], [13.18, 12.65, 13.78], [0.24, 5.47, 3.48], [0.61, 8.92, 3.31], [11.31, 3.46, 4.97], [2.13, 6.74, 8.48], [2.74, 8.57, 12.44]], "Sb": [[9.99, 0.55, 6.08], [10.8, 4.38, 1.15], [11.66, 7.57, 10.79], [3.69, 10.37, 0.13], [10.65, 4.03, 8.94], [3.01, 1.05, 9.9], [8.54, 8.72, 12.31], [7.01, 3.22, 0.99], [5.51, 9.76, 4.02], [2.42, 12.44, 4.42], [8.45, 7.12, 2.82], [12.27, 11.85, 10.33], [4.21, 5.93, 2.74], [8.22, 9.54, 8.23], [13.89, 0.33, 7.92], [11.45, 9.08, 6.15], [6.57, 5.83, 8.73], [6.7, 0.02, 8.48]], "Se": [[2.83, 10.45, 6.05], [8.65, 12.42, 6.86], [12.25, 6.04, 8.73], [8.77, 7.12, 9.05], [3.34, 3.79, 6.39], [5.38, 0.02, 6.24], [0.02, 8.45, 10.36], [8.18, 2.38, 6.78], [11.63, 11.55, 5.19], [6.48, 5.85, 3.98], [13.83, 11.81, 8.27], [12.17, 8.64, 3.12], [13.77, 8.81, 0.07], [10.21, 9.59, 0.04], [5.73, 0.98, 1.47], [5.26, 6.93, 10.73], [4.61, 11.98, 3.01], [3.42, 12.02, 12.16], [13.52, 0.29, 5.29], [8.65, 10.82, 10.9], [12.24, 5.93, 12.77], [10.61, 12.67, 1.91], [9.16, 2.13, 13.89], [10.81, 9.82, 8.6], [2.37, 0.41, 7.45], [5.53, 7.78, 7.27], [3.58, 8.45, 2.79], [2.0, 3.49, 9.95], [5.34, 2.07, 9.58], [4.98, 6.24, 0.27], [10.57, 13.71, 9.52], [12.37, 2.85, 10.46], [9.62, 3.28, 3.18], [13.99, 13.47, 11.65], [8.79, 5.94, 0.47], [9.0, 4.51, 10.94], [5.04, 12.13, 9.03], [8.91, 8.82, 5.63]]}}, "density": {"method": "The volume that VASP's r²SCAN+rVV10 gave after the learned potential's quench.", "known_error": "It was about 4% under the measured density in 32 chalcogenide glasses and films.", "g_per_cm3": 4.99}, "thermal_conductivity": {"method": "Calculated by the harmonic theory of Allen and Feldman, in r²SCAN+rVV10 without spin, by our plane-wave PAW DFT code. That relaxed the cell's atoms again at its volume, to 0.003 eV/Å, and found its force constants by perturbation theory, at 300 eV and Γ. They were interpolated to 4×4×4 wavevectors, with the long-ranged forces of the Born charges. A mode's diffusivity sums its couplings to the others by the heat flux, and we gave that sum's delta function a Gaussian's standard deviation of 0.4 meV, which is four spacings of the lower half of the modes. The modes have Bose–Einstein statistics, and the structure is frozen at every temperature. Anharmonicity, the long free paths of sound waves, any electrons' heat and a film's interfaces are left out.", "known_error": "It usually reads low, and it failed its check on changes. For about 35 chalcogenide glasses and films at room temperature, it gave a median of about 0.75 of the measured value, and 0.6 to 1.15 for eight in ten. Most bulk selenides read about 0.7, as did Ge₂Sb₂Te₅, the best-measured film, while one laboratory's films and two Te-rich glasses mostly read high. It followed the changes among bulk Ge–Ga–Se glasses, but among like tellurides it did worse than assuming none. Other temperatures are unchecked, and many such glasses soften or crystallise below 600 K.", "at_300_k_w_per_m_k": 0.156, "along_x_y_and_z_at_300_k_w_per_m_k": [0.158, 0.166, 0.144], "by_temperature_w_per_m_k": {"100 K": 0.14, "150 K": 0.149, "200 K": 0.153, "250 K": 0.155, "300 K": 0.156, "400 K": 0.157, "500 K": 0.158, "600 K": 0.158}}, "dielectric_response": {"method": "Perturbation theory in r²SCAN+rVV10 by our DFT code, on one shifted k-point, with the ions' part from the harmonic modes at Γ. One soft mode can dominate that part in a cell.", "known_error": "These weren't checked against measurements, and defect levels in a quenched cell's gap can inflate them. In 99 chalcogenide cells the electronic constant was a median 6% above that of a method in VASP, and the static one 9%. In this cell, the program warned that the k-points may be too few for this response.", "electronic_dielectric_constant": 12.6, "static_dielectric_constant": 20.0, "mean_born_charges_e": {"As": 0.4, "Sb": 2.9, "Se": -1.81}}, "run_times": ["r²SCAN+rVV10 relaxation, perturbation theory with a field and Allen–Feldman sums in our DFT code (98 atoms): 920 s on 16 vCPUs (AMD EPYC)."]}